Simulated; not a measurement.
{"formula": "Rb2AgBr3", "space_group": "Pnma", "property": "refractive index and optical absorption", "method": {"name": "r²SCAN+rVV10 by independent particles, moved to HSE06's gap, without excitons, local fields, phonons or spin–orbit coupling", "program": "dft", "known_error": "In our tests on 54 crystals with direct gaps over 1.2 eV, it missed the refractive index measured below the gap by 3% on average, while Abbe numbers were about a quarter too high, and absorption near the edge was often only half the measured."}, "notes": ["The onsets rest on HSE06's gap, which is too narrow in such halides, and leave out excitons, which lower a real edge and so take back part of that error. In our tests on five, that gap lay from 1.5 eV under the measured edge of absorption to 0.3 above it.", "The remaining notes are on the crystal's structure and ground state.", "r²SCAN+rVV10 puts Cu's and Ag's filled d levels too high, so such a compound's gap is typically 1 to 2 eV too narrow, and can close."], "caution": "Some of these results are doubtful; see the notes after them.", "values": {"refractive_index_at_long_wavelengths": 1.75, "electronic_permittivity": 3.06, "refractive_index_at_589_nm": 1.79, "refractive_index_at_589_nm_by_polarisation": {"along a": 1.78, "along b": 1.8, "along c": 1.78}, "birefringence_at_long_wavelengths": 0.019, "birefringence_at_589_nm": 0.024, "abbe_number": 29, "onset_of_direct_absorption_at_1_per_μm_eV": 4.05, "onset_above_band_gap_eV": 0.04, "onset_of_direct_absorption_at_10_per_μm_eV": 4.79, "direct_absorption_at_589_nm_per_μm": 0, "efficiency_of_an_ideal_solar_cell_0.5_μm_thick_by_direct_absorption_percent": 0.0}, "structure": {"cell": {"a": 9.474, "b": 4.627, "c": 18.512}, "sites": [["Rb", "4c", 0.073, 0.25, 0.2116], ["Rb", "4c", 0.248, 0.25, 0.9591], ["Ag", "4c", 0.1281, 0.25, 0.6348], ["Br", "4c", 0.0036, 0.25, 0.4009], ["Br", "4c", 0.1936, 0.25, 0.7767], ["Br", "4c", 0.3846, 0.25, 0.5722]], "relaxed_in": "r²SCAN+rVV10", "starting_structure": "a calculated one from the Materials Project"}, "ground_state": {"method": "r²SCAN+rVV10", "program": "dft", "energy_above_hull_meV_per_atom": 0, "magnetic_order": "none"}, "notes_on_the_results": {"notes": ["Every transition is moved up by 0.83 eV, which makes the least direct gap 4.02 eV, as in HSE06. That is also its band gap, to within 0.02 eV.", "The transition across r²SCAN+rVV10's least direct gap, at Γ, is allowed: its Kane energy 2|p|²/m is 3.22 eV, as a mean over polarisations (2.4 along a, 5.5 along b and 1.7 along c). That is summed over the 3 transitions within about 0.03 eV of the lowest.", "The polarisations' onsets lie close together: their spread, from where one reaches 1 per μm to where all do, is 0.03 eV.", "Up to 11 eV, the mean ε₂, smoothed, has peaks of 0.99 at 5.3 eV and 4.3 at 8.5 eV.", "Spin–orbit coupling, which is left out, narrows the band gap by 0.06 eV, and may move the onsets by as much."]}, "run_times": {"this_property": ["HSE06 single point with band energies (24 atoms, 8 k-points, bands at 5 k-points): 42 s on 32 vCPUs (AMD EPYC).", "r²SCAN+rVV10 single point with independent-particle optics, 2 runs (24 atoms, 30 k-points): 25 s (1 k-point for the optics, 56 empty bands) and 8.3 min (139 empty bands) on 16 vCPUs (AMD EPYC).", "Together these used 2.7 vCPU-hours."]}}